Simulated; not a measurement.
{"formula": "AgZn2GaSe4", "space_group": "I-42m", "property": "piezoelectric response", "method": {"name": "r²SCAN, from the Berry phases and stresses of strained cells, the Born charges and the vibrations at Γ, at 0 K", "program": "dft", "known_error": "In our tests of r²SCAN on three crystals like wurtzite, d₃₃ was 2 to 20% from the measured one, and a soft crystal's coefficients, or those whose electrons' and atoms' parts largely cancel, can be much further off."}, "notes": ["The coefficients are the independent ones of one domain, in Voigt's notation, with x along a and y in the plane of a and b. e is for a held strain, and d for a free crystal.", "The remaining notes are on the crystal's structure and ground state.", "r²SCAN puts Cu's and Ag's filled d levels too high, so such a compound's gap is typically 0.6 to 1.1 eV too narrow, and can close."], "caution": "Some of these results are doubtful; see the notes after them.", "structure": {"cell": {"a": 5.824, "c": 11.213}, "sites": [["Ag", "2a", 0, 0, 0], ["Zn", "4d", 0, 0.5, 0.25], ["Ga", "2b", 0, 0, 0.5], ["Se", "8i", 0.2346, 0.2346, 0.3707]], "relaxed_in": "r²SCAN", "starting_structure": "a calculated one from the Materials Project"}, "values": {"largest_longitudinal_e_C_per_m2": 0.04, "largest_longitudinal_d_pC_per_N": 0.6, "largest_shear_d_pC_per_N": 2.0, "size_of_hydrostatic_d_pC_per_N": 0.0, "largest_longitudinal_g_mV_m_per_N": 7.1, "largest_thickness_coupling_k2_percent": 0.0, "largest_shear_thickness_coupling_k2_percent": 0.1, "largest_clamped_film_e31f_C_per_m2": 0.06, "largest_harvesting_figure_GPa": 0.0, "e_C_per_m2": {"e14": -0.06, "e36": 0.02}, "d_pC_per_N": {"d14": -2.0, "d36": 0.6}, "elastic_constants_GPa": {"C11": 83.4, "C12": 52.0, "C13": 52.3, "C33": 79.3, "C44": 32.2, "C66": 33.5}}, "ground_state": {"method": "r²SCAN", "program": "dft", "energy_above_hull_meV_per_atom": 9, "magnetic_order": "none"}, "notes_on_the_results": {"notes": ["The longitudinal e is largest in size along (x, y, z) = (0.58, 0.58, 0.58), at −0.04 C/m². Of that, +0.78 comes from the electrons with the atoms held, and −0.82 from the atoms' shifts.", "A plate's most nearly longitudinal thickness vibration has a coupling k² of under 0.1%, however the plate is cut. A shear thickness vibration's k² is up to 0.1%, with the normal along the lattice's [110].", "In a film that its substrate holds in the plane, the transverse coefficient e₃₁,f, which is the charge on its faces for a stretch in the plane, is up to 0.06 C/m² in size, with the film's normal along (x, y, z) = (0.50, 0.50, 0.70). The harvesting figure e₃₁,f²/ε is under 0.1 GPa.", "In size, the largest longitudinal d is 0.6 pC/N, along (x, y, z) = (0.58, 0.58, 0.58). The largest voltage coefficient g of a plate with electrodes on its faces, which is d over the free crystal's permittivity, both along its normal, is 7.1 mV m/N, along (x, y, z) = (0.58, 0.58, 0.58). The largest shear coefficient of any cut is 2.0 pC/N in size, with the field along a, and the shear in the plane normal to the field. The crystal isn't polar, so an equal pressure on all sides gives no polarisation.", "No total e here reaches 0.1 C/m², and two programs' values can differ by 0.02 C/m², so e and the figures that follow from it are rough.", "The remaining notes are on the crystal's structure and ground state.", "Learned potentials relaxed some other structures of this formula and put them higher, and DFT didn't calculate them, so one may still be lower."]}, "run_times": {"this_property": ["r²SCAN DFPT Γ-point phonons, permittivity and Born charges with their ground state (8 atoms, 147 k-points, 256-point k-mesh for the field's response in a reduced basis): 5.0 min on 16 vCPUs (AMD EPYC).", "r²SCAN DFPT permittivity and Born charges with their ground state (8 atoms, 432 k-points, 768-point k-mesh for the field's response in a reduced basis): 14 min on 16 vCPUs (AMD EPYC).", "r²SCAN single point with Berry-phase polarisation, 5 runs (8 atoms, 6×6×6 k-mesh): 25 to 44 s each on 4 vCPUs (AMD EPYC), summing to 3.0 min.", "Together these used 5.3 vCPU-hours."]}}